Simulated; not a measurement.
{"formula": "ZrTi3Co2", "space_group": "Cmcm", "property": "magnetic ordering temperature, exchange couplings and magnons", "method": {"name": "r²SCAN linear response, with a classical Monte Carlo", "program": "The DFT code and UppASD 6.0.2"}, "notes": ["The spins are turned slightly, with all the electrons free to relax, and the energy is mapped on E = −Σ J e·e over pairs of unit vectors, so a positive J favours parallel spins.", "The response is on a k-mesh of 600 points, with 132 empty bands and a smearing of 0.1 eV.", "The model leaves out anisotropy, which can hold a collinear order against a small gain.", "The Curie–Weiss temperature is much rougher than an ordering temperature, and can have the wrong sign where couplings compete.", "A coupling's neighbours are the number of such pairs that an atom of its first site has, on average.", "An element's sites are numbered as they come in the structure.", "The remaining notes are on the crystal's structure and ground state.", "r²SCAN puts the magnetic metals Cr, Fe and Co too low in energy beside many of their compounds, so one that has been made can seem unstable, most of all where that element is among its competing phases."], "caution": "Some of these results are doubtful; see the notes after them.", "structure": {"cell": {"a": 8.908, "b": 8.003, "c": 5.264}, "sites": [["Zr", "4c", 0, 0.1094, 0.25], ["Ti", "4c", 0, 0.4618, 0.25], ["Ti", "8g", 0.17, 0.7677, 0.25], ["Co", "8e", 0.2616, 0, 0]], "relaxed_in": "r²SCAN", "starting_structure": "a calculated one from the Alexandria database"}, "values": {"curie_temperature_K": null, "mean_field_temperature_K": null, "curie_weiss_temperature_K": 63, "model_keeps_the_order": false, "magnon_bandwidth_meV": null, "mean_spins_within_spheres_μB": {"Ti1": 0.36}, "chief_couplings": [{"pair": "Ti1–Ti1", "distance_Å": 2.7, "neighbours": 2, "J_meV": 2.1}, {"pair": "Ti1–Ti1", "distance_Å": 5.26, "neighbours": 2, "J_meV": 1.92}, {"pair": "Ti1–Ti1", "distance_Å": 5.99, "neighbours": 4, "J_meV": 0.55}, {"pair": "Ti1–Ti1", "distance_Å": 6.19, "neighbours": 4, "J_meV": 1.78}, {"pair": "Ti1–Ti1", "distance_Å": 7.85, "neighbours": 2, "J_meV": -0.25}, {"pair": "Ti1–Ti1", "distance_Å": 8.0, "neighbours": 2, "J_meV": -0.98}, {"pair": "Ti1–Ti1", "distance_Å": 8.91, "neighbours": 2, "J_meV": 0.32}]}, "ground_state": {"method": "r²SCAN", "program": "dft", "energy_above_hull_meV_per_atom": 100, "magnetic_order": "ferrimagnetic"}, "notes_on_the_results": {"notes": ["In this calculation it is a metal. The moments on Zr (0.11 μB) and Ti2 (0.25 μB) count as induced, and not as spins.", "All of one atom's couplings add up to: Ti1 +16.4 meV. The model fades them out between 7 and 14 Å, and each sum is of the faded ones, though the chief couplings are given whole.", "Cooled in UppASD, the model ends in a spiral or canted state, 0.11 meV per spin below this order. That gain is 1.3% of the cooled state's energy. In that state the Ti1–Ti1 pairs at 5.99 Å that are parallel in this order have a mean cosine of +0.71, and the Ti1–Ti1 pairs at 8.00 Å that are parallel in this order have a mean cosine of 0.00.", "In a classical Monte Carlo (UppASD) the cooled state orders at 45 K, against 64 K in mean field. Since that state isn't the collinear order that was calculated, neither of its temperatures is given as a value. Couplings from small turns may not hold so far from the calculated order, so they suggest only that turning some spins would lower it. Moments this small change their size as they turn, which the model leaves out, so the temperatures may be wrong by a factor of two or more.", "The remaining notes are on the crystal's structure and ground state.", "DFT often gives a metal weak moments that the real one lacks, so this one's may not be real."]}, "run_times": {"this_property": ["r²SCAN single point (12 atoms, 105 k-points, spin-polarised, light settings): 17 s on 4 vCPUs (AMD EPYC).", "r²SCAN single point with exchange couplings (12 atoms, 600 k-points, spin-polarised): 56 min on 16 vCPUs (AMD EPYC).", "UppASD, classical Heisenberg Monte Carlo temperature scan with the model's ground state (2 spins and 126 couplings per cell, supercells of some thousands of spins): 27 s on 16 vCPUs (AMD EPYC).", "Together these used 15 vCPU-hours."]}}